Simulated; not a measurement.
{"formula": "LaCuO2", "space_group": "R-3m", "property": "relaxed structure and ground state", "method": {"name": "AM05", "program": "VASP 6.6.1", "in_general": "The crystal is relaxed with density functional theory in VASP, a plane-wave PAW code, using AM05, a GGA functional, with spin. DFT starts from a learned potential's guess (PET-MAD or PET-OMat) where that lies near the starting structure, and from the starting structure too where the guess goes far. A few collinear magnetic orders are tried wherever a moment survives, and the relaxation keeps the starting symmetry unless such an order lowers it. All this is at 0 K, for perfectly ordered crystals, without zero-point energy, spin–orbit coupling, a Hubbard U or long-range dispersion forces. VASP gives the energies, forces and stresses, and our own optimiser moves the atoms and the cell, with the stress corrected for the finite cutoff."}, "values": {"volume_Å3_per_atom": 17.78, "density_g_per_cm3": 5.47, "band_gap_eV": 2.47, "least_direct_gap_eV": 2.47, "magnetic_order": "none"}, "structure": {"cell": {"a": 3.827, "c": 16.825}, "sites": [["La", "3a", 0, 0, 0], ["Cu", "3b", 0, 0, 0.5], ["O", "6c", 0, 0, 0.3933]], "relaxed_in": "AM05", "starting_structure": "a measured one from the Crystallography Open Database", "before_relaxation": {"space_group": "R-3m", "cell": {"a": 3.83, "c": 17.1}, "sites": [["La", "3a", 0, 0, 0], ["Cu", "3b", 0, 0, 0.5], ["O", "6c", 0, 0, 0.392]]}}, "measured": ["Measured at an unlisted temperature: a = 3.830 Å and c = 17.100 Å (Haas and Kordes, Zeitschrift für Kristallographie 129, 259, 1969; COD 9008169). The relaxed volume is 1.8% smaller. In the measured cell, the relaxed fractional coordinates put every atom within 0.03 Å of its measured place."], "notes_on_the_results": {"notes": ["Relaxed LaCuO₂: space group R-3m, 4 atoms in the primitive cell, 17.78 Å³ per atom, 5.47 g/cm³", "Neighbours: La has 6 O at 2.43 Å. Cu has 2 O at 1.79 Å (180° apart). O has 1 Cu at 1.79 Å and 3 La at 2.43 Å. The shortest La–Cu distance is 3.57 Å, La–La 3.83 Å and Cu–Cu 3.83 Å.", "Elemental O couldn't be calculated in AM05, so there is no formation energy.", "Magnetism: no moments survive from a start with parallel spins.", "Band gap (AM05): 2.47 eV, direct, at the zone-boundary point k = (0.5, 0, 0.5). The valence bands are as high at the zone-boundary point k = (0, 0, 1.5), to within 0.01 eV. Here k is in the reciprocal axes of the conventional cell."]}, "run_times": {"this_calculation": ["VASP, AM05 single point, 2 runs (4 atoms): 26 s (108 k-points, spin-polarised, light settings) and 26 s (320 k-points) on 16 vCPUs.", "The learned potential PET-OMat, finite-difference Hessian to precondition DFT's relaxation (4 atoms): 5 s on 4 vCPUs (AMD EPYC).", "VASP, AM05 relaxation (4 atoms, 108 k-points, 3 steps): 35 s on 16 vCPUs (Intel Xeon).", "VASP, AM05 single point with band energies (4 atoms, 196 k-points, bands at 108 k-points): 36 s on 16 vCPUs (AMD EPYC).", "Together these used 33 vCPU-minutes."]}}